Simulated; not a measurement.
{"formula": "Bi3AmS6", "space_group": "P2_1/m", "property": "relaxed structure and formation energy", "method": {"name": "r²SCAN+rVV10", "program": "dft", "known_error": "On compounds of Pa to Cm in our tests, with or without rVV10, it missed over 50 measured formation enthalpies by 0.07 to 0.08 eV per atom and 147 volumes by 2.2% on average."}, "notes": ["DFT took every step of the relaxation. No distortion of lower symmetry was looked for, except any that an order of spins or orbitals brings, so the crystal may be unstable against one.", "The values with spin–orbit coupling rest on a further run, with no atom moved and the spins started along c. All the others leave it out. With Pa to Cm we haven't tested the coupling's effect on the formation energy against measurement, and it can differ much between functionals and between programs.", "The hull is built from a list of measured and predicted phases of these elements, in the same method. Most of those were relaxed by a learned potential and then loosely by DFT, which in a few left the potential's cell as it was.", "In our tests the cohesive energies of Th to Cm missed by up to 1 eV per atom.", "Without spin–orbit coupling, which lowers free atoms of Tl, Pb, Bi and Po, the cohesive energy is too high.", "The density takes Am's mass number as 243.", "A label such as Bi1 counts that element's sites, in the structure's order.", "Our list of phases has no other structure of this formula, so none was compared.", "Nearly all the compounds of Am from which the hull is built are copies of like elements' compounds, so a missing competing phase is likelier than usual.", "A partly filled 5f shell has several states in r²SCAN, and a calculation can end in one that is up to 0.1 eV per atom above the lowest, with another gap and another ranking of the magnetic orders. In our tests against measurement, r²SCAN bound trivalent americium too weakly, by about 0.8 eV for each Am atom, and tetravalent by 0.4. So it can make americium divalent where it really isn't.", "The moments on americium are the spins alone, without the orbital moment. In trivalent americium, the usual kind, the orbital moment cancels the spin, so americium may really have no moment.", "Americium has no stable isotope, so this crystal is radioactive.", "r²SCAN+rVV10 can give a metal moments that are too large, or that the real one lacks, and can choose the wrong order."], "caution": "Some of these results are doubtful; see the notes after them.", "values": {"formation_energy_eV_per_atom": -0.819, "energy_above_hull_meV_per_atom": 34, "cohesive_energy_eV_per_atom": 3.69, "band_gap_eV": 0.0, "states_at_fermi_level_per_eV_per_atom": 0.28, "unenhanced_sommerfeld_coefficient_mJ_per_K2_per_mol_of_atoms": 0.66, "density_g_per_cm3": 6.97, "volume_Å3_per_atom": 25.32, "magnetic_order": "ferromagnetic", "kind_of_order_is_decided_in_this_method": false, "net_moment_μB_per_formula_unit": 6.0, "formation_energy_with_spin_orbit_eV_per_atom": -0.735, "band_gap_with_spin_orbit_eV": 0.0, "states_at_fermi_level_with_spin_orbit_per_eV_per_atom": 0.31, "dimensions_of_bonding": 3, "is_polar": false, "nearest_neighbours_Å": {"Bi–S": 2.64, "Am–S": 2.86}, "neighbours": {"Bi1 and Bi2": "6 S at 2.65 to 3.02 Å", "Bi3": "7 S at 2.64 to 3.29 Å", "Am": "8 S at 2.86 to 3.00 Å", "S1": "4 Bi (1 at 2.69, 2 at 2.74 and 1 at 3.29 Å)", "S2": "4 Bi (2 at 2.70, 1 at 2.93 and 1 at 2.99 Å)", "S3": "3 Am (2 at 2.86 and 1 at 2.91 Å) and 2 Bi at 2.98 Å", "S4": "3 Bi (1 at 2.67 and 2 at 3.02 Å) and 2 Am at 3.00 Å", "S5": "3 Bi (2 at 2.65 and 1 at 3.04 Å) and 1 Am at 2.94 Å", "S6": "3 Bi (1 at 2.64 and 2 at 2.98 Å) and 2 Am at 3.00 Å"}, "shortest_distances_of_other_pairs_Å": {"Bi–Bi": 3.98, "Am–Am": 3.98}, "lowest_mixture_of_other_formulas": [{"formula": "Bi2S3", "space_group": "Pnma", "share_of_atoms": 0.75, "formation_energy_eV_per_atom": -0.454, "structure_is_from": "the Materials Project"}, {"formula": "Am3S4", "space_group": "I-43d", "share_of_atoms": 0.165, "formation_energy_eV_per_atom": -2.194, "structure_is_by_analogy": true}, {"formula": "Am10S19", "space_group": "P4_2/n", "share_of_atoms": 0.085, "formation_energy_eV_per_atom": -1.781, "structure_is_by_analogy": true}], "energy_above_that_mixture_meV_per_atom": 34}, "structure": {"cell": {"a": 11.427, "b": 3.981, "c": 11.587, "beta": 106.1}, "sites": [["Bi", "2e", 0.0706, 0.25, 0.1652], ["Bi", "2e", 0.3464, 0.25, 0.9102], ["Bi", "2e", 0.8104, 0.25, 0.5172], ["Am", "2e", 0.4623, 0.25, 0.3133], ["S", "2e", 0.0282, 0.25, 0.3819], ["S", "2e", 0.091, 0.25, 0.9133], ["S", "2e", 0.3914, 0.25, 0.5356], ["S", "2e", 0.5727, 0.25, 0.8871], ["S", "2e", 0.6929, 0.25, 0.2476], ["S", "2e", 0.7399, 0.25, 0.7159]], "relaxed_in": "r²SCAN+rVV10", "before_relaxation": {"source": "a guess, made by putting other elements into another crystal's structure, with its cell estimated from like compounds, by learned potentials and a fit to DFT's volumes", "space_group": "P2_1/m", "cell": {"a": 11.612, "b": 3.991, "c": 11.651, "beta": 106.18}, "sites": [["Bi", "2e", 0.0699, 0.25, 0.1656], ["Bi", "2e", 0.3463, 0.25, 0.9071], ["Bi", "2e", 0.8022, 0.25, 0.5191], ["Am", "2e", 0.4609, 0.25, 0.3122], ["S", "2e", 0.0368, 0.25, 0.3851], ["S", "2e", 0.0877, 0.25, 0.9107], ["S", "2e", 0.3956, 0.25, 0.5376], ["S", "2e", 0.5678, 0.25, 0.8855], ["S", "2e", 0.6907, 0.25, 0.2498], ["S", "2e", 0.7337, 0.25, 0.7189]]}}, "notes_on_the_results": {"notes": ["The states at the Fermi level are averaged over about 0.1 eV. Its bands overlap so little that this average may be what gives it most of them, so they and the Sommerfeld coefficient are only rough.", "Through its 6 S, Bi1 shares edges with 6 Bi and 1 Am, and corners with 4 Bi (Bi–S–Bi 111 to 143°) and 2 Am. Through its 6 S, Bi2 shares edges with 4 Bi and 3 Am, and corners with 5 Bi (Bi–S–Bi 111 to 131°) and 2 Am. Through its 7 S, Bi3 shares a face with 1 Am, edges with 6 Bi and 2 Am, and corners with 3 Bi and 2 Am. Through its 8 S, Am shares faces with 1 Bi and 2 Am, edges with 6 Bi and 2 Am, and corners with 6 Bi.", "The formation energy is relative to rhombohedral Bi, double hcp Am (antiferromagnetic in r²SCAN+rVV10, unlike the real metal) and orthorhombic S₈.", "The relaxed crystal is itself among the listed phases, one built by analogy with a form of SmBi₃S₆.", "The magnetic order is undecided, since the lowest states are too close to rank with confidence.", "It has no gap, as the valence and conduction bands overlap, by at least 0.04 eV. r²SCAN puts the filled 5f levels of americium too high and the empty ones too low, which can close a gap, and then makes its magnetic order unreliable.", "With spin–orbit coupling any gap is at most 0.02 eV."]}, "run_times": {"relaxation_and_ground_state": ["r²SCAN+rVV10 single point, 14 runs (spin-polarised): from 87 s (20 atoms, 90 k-points, light settings) to 5.9 min (40 atoms, 48 k-points, light settings) on 16 vCPUs (Intel Xeon), summing to 45 min.", "r²SCAN+rVV10 relaxation, 4 runs (spin-polarised): from 7.4 min (20 atoms, 200 k-points, 2 steps) to 17 min (20 atoms, 80 k-points, 13 steps) on 16 vCPUs (Intel Xeon), summing to 42 min.", "r²SCAN+rVV10 single point with band energies, 4 runs (20 atoms, 200 k-points, spin-polarised): from 4.8 min (bands at 11 k-points) to 7.7 min (bands at 13 k-points) on 16 vCPUs (Intel Xeon), summing to 23 min.", "r²SCAN+rVV10 single point with density of states (20 atoms, 48 k-points, 384-point k-mesh for the density of states, spin-polarised): 2.1 min on 16 vCPUs (Intel Xeon).", "r²SCAN+rVV10+SOC single point with density of states (20 atoms, 48 k-points, 384-point k-mesh for the density of states): 36 min on 16 vCPUs (Intel Xeon).", "r²SCAN+rVV10+SOC single point with band energies (20 atoms, 48 k-points, bands at 20 k-points): 25 min on 16 vCPUs (Intel Xeon).", "Together these used 46 vCPU-hours."]}}